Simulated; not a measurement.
{"material": "amorphous SiO₂/largely crystalline HfO₂ with an oxide layer of 75% Zr and 25% B", "family": "dipole layers between amorphous silica and largely crystalline hafnia", "design": {"dopant": "B", "codopant": "Zr", "share": 75}, "added_cations_1e14_per_cm2": {"B": 1.81, "Zr": 5.44}, "method": "Learned potentials made this structure. NEP89 quenched the two films, and PET-MAD relaxed them, and then, with every mass set to 25 u, melted the middle of the stack at 5000 K, held it at 3200 K for 4.5 ps, cooled it to 1400 K in 9 ps and then to 100 K, and relaxed it. r²SCAN at 500 eV (PAW, Γ point, dipole correction) then relaxed it for up to 12 steps, towards 0.12 eV/Å. Atoms tagged 0 stayed where the potentials put them, and those tagged 2 moved as one body. The undoped stacks' and crystalline oxides' values were calculated beforehand in the DFT code, with the same PAW files. A threshold shift is the vacuum step of a blank, which is the same stack with a layer of HfO₂, less this stack's.", "check_against_measurements": "This method missed its check: for six elements, differences between mean shifts were 0.32 V off, where 0.25 was allowed and predicting no change gives 0.44. That supports a large change's direction, and not its size. The other quantities are unchecked. No measured shift was compared for B. No measured shift was compared for Zr.", "limits": "There is no silicon channel, gate metal or fixed charge, and the layer was put at the interface by hand. The potentials have no explicit long-range electrostatics. PET-MAD's energies favour large dipoles more than r²SCAN's do, so it probably exaggerates differences between layers. The slab's free faces can set its gap. The melt's height is fixed by an assumed volume for each oxide, which the added thickness mostly repeats.", "note": "This is one small glass. Its step scatters from glass to glass by 0.6 to 1.2 V, depending on the layer, so only the mean of many is a prediction. A state's shares are as the DFT code divides it among the atoms, and another division would give other shares.", "zero_of_the_shifts": "The blank only adds HfO₂ to HfO₂, which should shift nothing, yet its vacuum step lies 0.26 ± 0.05 V from that of the stack with no layer, for an unknown cause. So the zero of these shifts is unsure by about that much, and those from the blank were mostly more negative than the measured ones. This layer's mean shift is negative from the blank and positive from the stack with no layer, so the calculation doesn't show which way it moves a threshold.", "threshold_shift_of_all_cells_V": {"mean": -0.106, "standard_error": 0.074, "cells": 128, "mean_from_the_stack_with_no_layer": 0.158}, "r2SCAN": {"vacuum_step_hafnia_less_silica_eV": -0.983, "slab_gap_eV": 3.679, "highest_filled_state_shares": {"O": 0.96, "Si": 0.0, "Hf": 0.04, "Zr": 0.0, "B": 0.0}, "lowest_empty_state_shares": {"O": 0.33, "Si": 0.0, "Hf": 0.17, "Zr": 0.49, "B": 0.0}, "threshold_shift_V": -0.071, "largest_force_left_eV_per_angstrom": 0.054, "dopants": {"B": {"effective_coordination_number": 2.97, "oxygen_bond_angstrom": 1.38, "share_of_its_oxygens_on_Si": 0.17, "share_of_its_oxygens_on_Hf": 0.67}, "Zr": {"effective_coordination_number": 5.04, "oxygen_bond_angstrom": 2.073, "share_of_its_oxygens_on_Si": 0.27, "share_of_its_oxygens_on_Hf": 0.64}}, "Si_O_Si_bridges": 44, "oxygens_on_one_Si": 8, "O_O_bonds": 0}, "structure_from_the_learned_potentials": {"cell_angstrom": [10.5, 10.5, 29.0], "elements": "O Si O O O Si Si Si Si O O Si O O Si O O Si O O O Si O O O O O Si Si Si O O O O O Si O Si O Si O O O Si Si O O O Si Si O O Si O Si O O O O O O Si O O Si O O O O O O Si Hf O O Hf O Hf O Hf O O Hf O Hf O O O O O Hf Hf Hf O O Hf O O O Hf O Hf O Hf O O O O Hf Hf Hf Hf O Hf O O O Hf O O O O O Hf O Hf O O O O Hf O O O O Hf O O O O O Hf O O O Zr Zr O Zr Zr O B O O O O O Zr O O O O O B Zr O O", "tags": "00010110100001111010110111100011010001011100000110011110100001100101011122221121112222111111222122112222111122111222211221212211111221112122221111111111111111111111111", "positions_angstrom": [[9.705, 2.914, 5.216], [5.353, 4.503, 6.626], [2.316, 9.972, 5.74], [6.153, 3.607, 10.534], [0.91, 6.389, 7.556], [9.19, 6.252, 11.927], [6.697, 9.668, 10.86], [0.956, 6.766, 5.957], [1.6, 7.165, 11.584], [6.154, 0.969, 7.822], [7.594, 1.298, 5.654], [10.492, 2.656, 8.366], [0.578, 3.699, 7.27], [7.534, 8.705, 9.888], [4.902, 2.656, 11.015], [1.541, 7.292, 9.957], [1.79, 10.182, 10.34], [9.18, 1.547, 5.992], [5.424, 10.071, 9.968], [6.654, 5.392, 6.247], [9.144, 4.624, 11.972], [1.515, 10.032, 11.939], [1.204, 1.643, 8.744], [10.379, 10.129, 12.202], [6.284, 8.993, 12.242], [5.293, 1.897, 12.413], [8.175, 6.918, 12.986], [7.882, 5.614, 7.252], [3.874, 9.891, 6.277], [2.011, 6.292, 8.742], [0.182, 6.772, 12.243], [6.378, 6.229, 9.906], [5.508, 2.968, 6.109], [2.613, 5.93, 11.884], [10.183, 0.298, 5.642], [0.75, 9.684, 6.206], [4.953, 0.424, 5.574], [7.676, 7.17, 9.521], [9.308, 1.839, 7.591], [2.409, 4.522, 11.086], [9.815, 0.256, 9.784], [3.669, 3.609, 11.421], [0.666, 5.363, 5.134], [6.073, 1.426, 6.256], [3.725, 6.947, 6.439], [9.153, 5.271, 6.408], [5.13, 4.514, 8.247], [2.234, 4.856, 9.489], [10.051, 3.481, 11.287], [10.303, 4.247, 5.949], [4.221, 5.457, 5.982], [9.932, 3.413, 9.673], [0.809, 0.127, 9.146], [0.186, 0.863, 16.352], [6.311, 4.69, 9.353], [3.804, 10.355, 7.841], [9.552, 2.057, 11.867], [2.442, 7.147, 5.503], [4.506, 8.368, 6.202], [0.769, 9.697, 7.839], [0.193, 8.203, 5.74], [5.604, 4.287, 15.097], [7.735, 0.373, 11.283], [7.91, 7.113, 7.903], [4.909, 0.551, 8.791], [2.057, 8.542, 12.296], [7.689, 4.542, 8.474], [4.42, 1.818, 9.699], [3.37, 6.848, 8.036], [2.311, 0.673, 12.754], [8.933, 6.626, 10.368], [9.349, 0.547, 11.303], [0.912, 6.546, 23.428], [0.904, 2.544, 21.86], [0.912, 5.069, 22.044], [4.41, 1.292, 23.44], [0.31, 6.879, 15.967], [2.001, 6.694, 17.026], [2.661, 5.396, 23.86], [0.437, 1.576, 20.035], [4.216, 0.359, 17.208], [5.757, 6.267, 19.134], [6.159, 3.955, 22.334], [6.162, 0.144, 23.866], [0.908, 1.289, 23.44], [7.908, 10.323, 22.046], [6.057, 9.134, 20.209], [9.791, 3.674, 20.161], [7.888, 7.938, 18.583], [9.862, 4.306, 17.558], [7.78, 2.766, 19.667], [4.557, 7.874, 19.642], [7.91, 6.545, 23.43], [4.406, 7.793, 21.852], [0.91, 10.324, 22.038], [0.668, 3.05, 16.436], [2.658, 2.586, 23.814], [7.905, 2.545, 21.854], [5.194, 7.642, 14.246], [8.313, 4.32, 16.25], [6.162, 7.835, 23.808], [7.909, 1.294, 23.438], [4.411, 10.32, 22.051], [2.66, 3.954, 22.338], [9.725, 9.141, 20.233], [2.814, 8.811, 20.23], [3.303, 6.366, 18.719], [9.083, 1.136, 19.862], [6.16, 9.207, 22.336], [9.659, 9.21, 22.324], [7.894, 9.749, 19.492], [4.605, 9.111, 15.858], [6.668, 8.687, 15.91], [4.41, 6.54, 23.435], [2.654, 7.838, 23.805], [9.652, 2.59, 23.816], [7.906, 7.795, 21.845], [0.808, 4.631, 19.069], [6.625, 1.154, 19.111], [9.661, 5.4, 23.858], [4.409, 5.069, 22.045], [1.807, 8.702, 17.559], [9.66, 7.84, 23.795], [4.427, 4.641, 19.375], [4.406, 2.541, 21.855], [2.658, 9.206, 22.33], [2.548, 4.15, 20.147], [5.18, 0.161, 14.528], [7.44, 3.283, 17.755], [8.454, 6.43, 16.165], [6.698, 7.113, 17.395], [9.661, 0.146, 23.856], [6.16, 5.394, 23.858], [0.658, 6.618, 18.854], [1.802, 4.689, 17.14], [0.984, 8.497, 19.546], [2.655, 0.143, 23.859], [6.163, 3.843, 20.24], [7.909, 5.072, 22.043], [0.912, 7.794, 21.842], [6.157, 2.586, 23.809], [9.658, 3.957, 22.339], [4.976, 8.299, 17.682], [9.204, 8.512, 15.248], [7.038, 3.763, 14.449], [6.643, 1.584, 14.024], [3.415, 1.2, 14.299], [4.561, 3.306, 17.996], [7.232, 8.431, 13.889], [8.88, 10.497, 15.896], [8.499, 10.212, 17.692], [4.398, 6.638, 14.691], [6.203, 5.188, 16.346], [7.915, 10.476, 13.967], [7.197, 1.366, 15.979], [3.481, 7.107, 15.636], [4.949, 2.757, 15.204], [2.032, 0.237, 17.105], [4.548, 5.3, 14.381], [1.073, 2.517, 18.415], [1.108, 3.744, 11.649], [2.783, 9.984, 15.28], [9.651, 3.266, 15.213], [9.539, 7.282, 15.808], [5.699, 1.793, 17.436], [2.332, 2.061, 15.735], [1.291, 0.067, 19.085]]}, "structure_after_r2SCAN": {"cell_angstrom": [10.5, 10.5, 29.0], "elements": "O Si O O O Si Si Si Si O O Si O O Si O O Si O O O Si O O O O O Si Si Si O O O O O Si O Si O Si O O O Si Si O O O Si Si O O Si O Si O O O O O O Si O O Si O O O O O O Si Hf O O Hf O Hf O Hf O O Hf O Hf O O O O O Hf Hf Hf O O Hf O O O Hf O Hf O Hf O O O O Hf Hf Hf Hf O Hf O O O Hf O O O O O Hf O Hf O O O O Hf O O O O Hf O O O O O Hf O O O Zr Zr O Zr Zr O B O O O O O Zr O O O O O B Zr O O", "tags": "00010110100001111010110111100011010001011100000110011110100001100101011122221121112222111111222122112222111122111222211221212211111221112122221111111111111111111111111", "positions_angstrom": [[9.705, 2.914, 5.216], [5.353, 4.503, 6.626], [2.316, 9.972, 5.74], [6.166, 3.55, 10.51], [0.91, 6.389, 7.556], [9.199, 6.129, 11.858], [6.685, 9.6, 10.836], [0.956, 6.766, 5.957], [1.578, 7.106, 11.585], [6.154, 0.969, 7.822], [7.594, 1.298, 5.654], [10.492, 2.656, 8.366], [0.578, 3.699, 7.27], [7.603, 8.659, 9.919], [4.902, 2.61, 10.988], [1.528, 7.263, 9.964], [1.766, 10.134, 10.314], [9.18, 1.547, 5.992], [5.451, 10.041, 9.922], [6.654, 5.392, 6.247], [9.185, 4.514, 11.969], [1.469, 9.952, 11.902], [1.204, 1.643, 8.744], [10.334, 10.0, 12.149], [6.196, 8.865, 12.152], [5.26, 1.731, 12.308], [8.094, 6.721, 12.853], [7.882, 5.614, 7.252], [3.874, 9.891, 6.277], [2.011, 6.292, 8.742], [0.155, 6.71, 12.226], [6.391, 6.204, 9.918], [5.508, 2.968, 6.109], [2.588, 5.874, 11.895], [10.183, 0.298, 5.642], [0.75, 9.684, 6.206], [4.953, 0.424, 5.574], [7.699, 7.125, 9.521], [9.308, 1.839, 7.591], [2.426, 4.478, 11.066], [9.787, 0.24, 9.756], [3.712, 3.608, 11.394], [0.666, 5.363, 5.134], [6.073, 1.426, 6.256], [3.725, 6.947, 6.439], [9.153, 5.271, 6.408], [5.13, 4.514, 8.247], [2.234, 4.847, 9.478], [10.087, 3.381, 11.282], [10.303, 4.247, 5.949], [4.221, 5.457, 5.982], [9.922, 3.385, 9.674], [0.793, 0.126, 9.138], [0.133, 0.462, 16.22], [6.313, 4.666, 9.356], [3.804, 10.355, 7.841], [9.594, 1.958, 11.855], [2.442, 7.147, 5.503], [4.506, 8.368, 6.202], [0.769, 9.697, 7.839], [0.193, 8.203, 5.74], [5.535, 3.91, 14.916], [7.704, 0.317, 11.318], [7.91, 7.113, 7.903], [4.909, 0.551, 8.791], [2.037, 8.484, 12.288], [7.689, 4.542, 8.474], [4.384, 1.802, 9.671], [3.37, 6.848, 8.036], [2.22, 0.618, 12.707], [8.968, 6.509, 10.3], [9.329, 0.466, 11.286], [0.811, 6.089, 23.248], [0.803, 2.086, 21.68], [0.811, 4.612, 21.864], [4.309, 0.835, 23.261], [0.214, 6.474, 15.778], [1.905, 6.284, 16.839], [2.561, 4.938, 23.68], [0.347, 1.146, 19.858], [4.147, -0.04, 17.041], [5.657, 5.843, 18.951], [6.059, 3.498, 22.154], [6.061, -0.314, 23.687], [0.808, 0.831, 23.26], [7.807, 9.865, 21.866], [5.951, 8.703, 20.03], [9.698, 3.244, 19.98], [7.785, 7.531, 18.395], [9.77, 3.899, 17.387], [7.699, 2.336, 19.509], [4.453, 7.444, 19.466], [7.81, 6.087, 23.251], [4.306, 7.335, 21.673], [0.809, 9.867, 21.859], [0.575, 2.64, 16.276], [2.558, 2.128, 23.635], [7.804, 2.088, 21.675], [5.088, 7.283, 14.046], [8.234, 3.905, 16.105], [6.062, 7.378, 23.628], [7.808, 0.836, 23.259], [4.31, 9.863, 21.872], [2.559, 3.496, 22.159], [9.626, 8.69, 20.053], [2.71, 8.366, 20.055], [3.197, 5.928, 18.546], [9.003, 0.699, 19.709], [6.059, 8.75, 22.156], [9.558, 8.752, 22.145], [7.799, 9.319, 19.334], [4.486, 8.71, 15.699], [6.548, 8.305, 15.774], [4.31, 6.082, 23.256], [2.553, 7.38, 23.626], [9.552, 2.132, 23.637], [7.805, 7.338, 21.666], [0.732, 4.218, 18.903], [6.541, 0.733, 18.953], [9.56, 4.943, 23.678], [4.308, 4.611, 21.865], [1.736, 8.287, 17.384], [9.56, 7.383, 23.616], [4.341, 4.213, 19.216], [4.306, 2.084, 21.675], [2.558, 8.749, 22.151], [2.456, 3.701, 19.972], [5.128, -0.199, 14.385], [7.349, 2.881, 17.613], [8.361, 6.028, 15.995], [6.596, 6.708, 17.219], [9.56, -0.312, 23.676], [6.06, 4.936, 23.679], [0.565, 6.197, 18.656], [1.702, 4.279, 16.974], [0.888, 8.059, 19.364], [2.555, -0.314, 23.679], [6.074, 3.408, 20.069], [7.809, 4.615, 21.863], [0.812, 7.337, 21.662], [6.056, 2.129, 23.63], [9.557, 3.5, 22.16], [4.851, 7.881, 17.508], [9.103, 8.142, 15.153], [6.956, 3.373, 14.265], [6.596, 1.22, 13.867], [3.389, 0.899, 14.257], [4.468, 2.878, 17.847], [7.107, 8.152, 13.772], [8.83, 10.139, 15.763], [8.4, 9.826, 17.542], [4.315, 6.258, 14.484], [6.117, 4.78, 16.18], [7.885, 10.122, 13.858], [7.127, 1.006, 15.827], [3.387, 6.687, 15.438], [4.878, 2.392, 15.077], [1.963, -0.154, 16.98], [4.5, 4.924, 14.174], [0.96, 2.097, 18.243], [1.147, 3.651, 11.614], [2.708, 9.631, 15.129], [9.525, 2.801, 15.073], [9.438, 6.892, 15.656], [5.63, 1.389, 17.283], [2.287, 1.69, 15.694], [1.198, -0.367, 18.926]]}, "run_times": ["melt and quench of 2 cells with the learned potential PET-MAD, 64 runs (167 atoms): 2,121 to 6,222 s each on 4 vCPUs (AMD EPYC, Intel Xeon).", "r²SCAN relaxation, 128 runs (167 atoms): 126 to 1,137 s each on 16 vCPUs (AMD EPYC, Intel Xeon).", "HSE06 single point, 4 runs (167 atoms): 639 to 1,405 s each on 16 vCPUs (AMD EPYC, Intel Xeon)."]}